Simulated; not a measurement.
{"formula": "BaPbTeO6", "space_group": "P312", "property": "orbital make-up of the electronic states", "method": {"name": "r²SCAN, with Löwdin's projections of the states", "program": "our DFT code", "known_error": "In our tests on 61 crystals, our DFT code and VASP agreed within 0.05 eV on a centre and 1 point on a share nine times in ten, but another choice of orbitals often changes a share by 10 to 60% of itself, and typically moves a centre by 0.1 eV, or by 0.3 for an early metal's d and 0.7 for a metal's p."}, "notes": ["Our DFT code projects the states on free atoms' orbitals, made orthogonal by Löwdin's method, and our own script averages over energy, so counts and shares are approximate.", "A shell's centre is the mean energy of the middle 80% of its filled states, over all its element's atoms, and its marks are the means around their 10% and 90% points. Its count includes its share of the bonds, so a formally empty shell has one too.", "What a shell has below the lowest energy that is counted, as in the 2s bands of N, O and F, is left out, so its count can be short.", "Energies are from the valence-band top, and states are counted down to −12 eV, or −17 for Ba 5p, Pb 6s and Te 5s. A shell may have gaps between its marks, so its centre is a mean and needn't be a level. Weight in a distant band can pull a mark far out, and the centre too.", "The shares of the highest filled and the lowest empty state are means over any states that are degenerate with them. Those within 0.3 eV can differ, since a flatter band nearby can outweigh that state.", "The rest of the states lies in shells that aren't named, such as most elements' outer s, or in no orbital, as between the atoms. Most metals' empty p shells aren't projected on, so their neighbours' counts and shares take in part of that weight.", "The empty d shell of Ba is projected on for the shares, and not for the counts.", "The d shell of Ba is wide enough to take in part of the neighbours' states, so its weight in the filled states can be too high.", "These states are calculated without spin–orbit coupling, which would split Ba 5p, Pb 6p and Te 5p.", "The remaining notes are on the crystal's structure and ground state.", "The gap in r²SCAN is typically 20 to 30% too narrow, by our tests."], "values": {"filled_shells": {"Ba 5p": {"electrons_per_atom": 5.9, "centre_eV": -9.97, "lower_mark_eV": -10.2, "upper_mark_eV": -8.8}, "Pb 6s": {"electrons_per_atom": 0.9, "centre_eV": -6.64, "lower_mark_eV": -9.0, "upper_mark_eV": -5.9}, "Pb 6p": {"electrons_per_atom": 0.9, "centre_eV": -3.16, "lower_mark_eV": -5.1, "upper_mark_eV": -1.6}, "Te 5s": {"electrons_per_atom": 0.7, "centre_eV": -8.95, "lower_mark_eV": -10.2, "upper_mark_eV": -7.7}, "Te 5p": {"electrons_per_atom": 1.2, "centre_eV": -4.6, "lower_mark_eV": -5.0, "upper_mark_eV": -3.9}, "O 2p": {"electrons_per_atom": 5.0, "centre_eV": -1.83, "lower_mark_eV": -5.3, "upper_mark_eV": -0.3}}, "shares_within_0.3_eV_of_the_valence_band_top_percent": {"O 2p": 96, "Ba 5d": 1, "the rest": 3}, "shares_within_0.3_eV_of_the_conduction_band_bottom_percent": {"O 2p": 38, "Pb 6s": 24, "Te 5s": 6, "the rest": 32}, "shares_of_the_highest_filled_state_percent": {"O 2p": 97, "the rest": 3}, "shares_of_the_lowest_empty_state_percent": {"O 2p": 35, "Pb 6s": 22, "Te 5s": 6, "the rest": 37}}, "structure": {"cell": {"a": 5.497, "c": 5.728}, "sites": [["Ba", "1a", 0, 0, 0], ["Pb", "1d", "1/3", "2/3", 0.5], ["Te", "1f", "2/3", "1/3", 0.5], ["O", "6l", 0.3952, 0.0318, 0.6971]], "relaxed_in": "r²SCAN", "starting_structure": "a calculated one, made by putting other elements into a structure from the Materials Project or the Crystallography Open Database and relaxing it with the learned potential PET-OMat"}, "ground_state": {"method": "r²SCAN", "program": "our DFT code", "energy_above_hull_meV_per_atom": 0, "magnetic_order": "none"}, "notes_on_the_results": {"notes": ["The highest energy at which Ba 5p holds most of the states is −9.79 eV, and the next band begins 0.20 eV above that."]}, "run_times": {"this_property": ["Our DFT code, r²SCAN single point with density of states, 2 runs (9 atoms, 180 k-points, 1,440-point k-mesh for the density of states): 13 to 22 s each on 16 vCPUs (Intel Xeon).", "Of these, the runs added for the analysis of the shells (methods run: r²SCAN) used 5.9 vCPU-minutes.", "Of these, the runs added for the analysis of the band edges (methods run: r²SCAN) used 3.5 vCPU-minutes.", "A calculation may also rest on runs that weren't added for it."]}}